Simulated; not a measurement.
{"material": "amorphous Nb₀.₉Y₀.₁O₂.₄ on InAs", "family": "amorphous insulators on silicon, germanium and other cubic channels", "design": {"channel": "InAs", "host": "Nb", "guest": "Y", "share": 0.1, "nitrogen": 0}, "what": "one cell of amorphous Nb₀.₉Y₀.₁O₂.₄", "formula": "Nb27Y3O72", "method": "Quenched from the melt with the learned potential PET-MAD, which also gave the vibrations, and relaxed with its cell in r²SCAN (our DFT code). The gap with vibrations is from one snapshot, so its difference from the gap at rest is noisy. A gap is at Γ. It passes over one filled level for every 20 anions, and up to as many empty ones that are spread over fewer than ten atoms. Our DFT code is version 0.2.0, and VASP is version 6.6.1, in our patched build r10. PET-MAD gives forces in two ways, as the gradient of its energy and by a quicker direct prediction, which needn't agree with it. This cell was quenched with the gradient, and the glasses in the method's own check against measurements with the direct forces. The optical permittivity is from r²SCAN in VASP.", "check_against_measurements": {"summary": "This method failed its check, against internal photoemission from one group on 12 channels and photoemission from seven groups on silicon. Between channels, a change in the insulator's conduction edge over the channel's valence edge was 0.68 eV off (root mean square), where 0.5 was allowed and predicting no change gives 0.70. A change of insulator was 0.69 eV off for electrons, against 0.64, and 0.87 for holes, against 0.92. Without silica, both were about twice as far off as predicting no change. Against internal photoemission, the conduction edges of insulators other than silica lay 0.5 eV too low on silicon, on average, and 0.5 eV too high on germanium. Barriers for holes were 0.7 eV too high on average, and Al₂O₃'s and HfO₂'s on silicon 0.9 to 2.3 eV too high. Nine of the alloy channels weren't compared, SiGe among them. The channel's gap, which the barrier for electrons subtracts, is unchecked, as are the density, the permittivity and the bonds.", "properties": {}}, "caveats": ["By our own rule, a cell is partly crystallised if its cations' strongest Bragg peak is over half a perfect crystal's. Glassy ones have 0.15 to 0.4 of it, and some lie between.", "The hybrid's gaps of these glasses can miss those of real films by about 2 eV either way. Silica's is 9.9 eV against a measured 8.9 (Afanas'ev and Stesmans, 2000)."], "quench_ps": 14.1, "partly_crystallised": false, "density_g_cm3": 3.953, "optical_permittivity_zz": 4.121, "gap_ev": {"r2scan": 3.446, "hse06": 4.461, "dielectric_dependent_pbe0": 5.158, "dielectric_dependent_pbe0_with_vibrations": 4.911}, "cations": {"Nb": {"anions_around": 5.407, "median_bond_angstrom": 1.962}, "Y": {"anions_around": 7.0, "median_bond_angstrom": 2.348}}, "largest_force_left_ev_angstrom": 0.049, "structure_from_learned_potential": {"lattice_angstrom": [[11.849, 0.0, 0.0], [0.0, 11.849, 0.0], [0.0, 0.0, 11.849]], "sites_fractional": [["O", 0.8554, 0.1371, 0.9149], ["Nb", 0.2211, 0.5679, 0.571], ["Nb", 0.4536, 0.8121, 0.4197], ["O", 0.6594, 0.0266, 0.7017], ["Nb", 0.5614, 0.9212, 0.167], ["O", 0.588, 0.6239, 0.7227], ["O", 0.98, 0.7581, 0.3961], ["Nb", 0.8262, 0.8101, 0.2975], ["O", 0.4364, 0.3081, 0.5355], ["O", 0.4974, 0.4714, 0.3397], ["Nb", 0.9404, 0.5902, 0.4072], ["O", 0.4956, 0.9249, 0.5485], ["O", 0.1222, 0.028, 0.1715], ["O", 0.3209, 0.244, 0.8446], ["O", 0.2293, 0.6553, 0.2143], ["Nb", 0.5049, 0.997, 0.6806], ["O", 0.8718, 0.6544, 0.045], ["O", 0.7943, 0.526, 0.6734], ["Nb", 0.8816, 0.8049, 0.5477], ["O", 0.8641, 0.6487, 0.2629], ["O", 0.7662, 0.7659, 0.6494], ["Nb", 0.3007, 0.0165, 0.1112], ["O", 0.0841, 0.59, 0.9711], ["O", 0.135, 0.9406, 0.4136], ["O", 0.9369, 0.3147, 0.6261], ["O", 0.3358, 0.6129, 0.6812], ["O", 0.868, 0.4597, 0.4691], ["O", 0.4422, 0.6973, 0.3115], ["O", 0.6795, 0.2684, 0.0977], ["O", 0.069, 0.2562, 0.253], ["Nb", 0.0609, 0.4296, 0.943], ["O", 0.6841, 0.0151, 0.1056], ["Y", 0.2711, 0.6299, 0.0207], ["O", 0.4265, 0.3226, 0.0461], ["O", 0.0749, 0.5039, 0.6615], ["O", 0.9313, 0.4248, 0.0493], ["O", 0.9701, 0.4748, 0.2716], ["Y", 0.1118, 0.8495, 0.2494], ["O", 0.6426, 0.4834, 0.5352], ["Nb", 0.5495, 0.3569, 0.4369], ["O", 0.9383, 0.4734, 0.841], ["O", 0.2565, 0.9366, 0.657], ["O", 0.7383, 0.2755, 0.7153], ["O", 0.109, 0.9385, 0.8151], ["O", 0.6527, 0.1397, 0.904], ["Y", 0.5484, 0.3891, 0.1688], ["Nb", 0.7879, 0.3757, 0.5836], ["O", 0.9179, 0.8867, 0.9414], ["O", 0.7163, 0.4845, 0.1627], ["Nb", 0.7521, 0.1356, 0.7813], ["Nb", 0.103, 0.3861, 0.336], ["O", 0.8141, 0.898, 0.4353], ["Nb", 0.9844, 0.737, 0.9727], ["O", 0.1073, 0.3254, 0.4772], ["O", 0.0075, 0.882, 0.6035], ["Nb", 0.1639, 0.8715, 0.5463], ["O", 0.4477, 0.3999, 0.7478], ["O", 0.2362, 0.4495, 0.9598], ["Nb", 0.3535, 0.2787, 0.6809], ["O", 0.4343, 0.9107, 0.7912], ["O", 0.4511, 0.0478, 0.1355], ["O", 0.5024, 0.8249, 0.0755], ["O", 0.5578, 0.268, 0.314], ["O", 0.9247, 0.88, 0.208], ["Nb", 0.6706, 0.6391, 0.5786], ["Nb", 0.2692, 0.8955, 0.8224], ["O", 0.062, 0.1049, 0.9608], ["O", 0.2888, 0.9776, 0.9582], ["Nb", 0.4528, 0.5572, 0.77], ["O", 0.7818, 0.675, 0.455], ["Nb", 0.86, 0.5244, 0.1479], ["Nb", 0.7469, 0.1451, 0.0463], ["O", 0.5555, 0.7138, 0.5098], ["Nb", 0.3447, 0.5717, 0.2784], ["Nb", 0.0967, 0.3288, 0.6507], ["Nb", 0.0565, 0.1614, 0.1184], ["O", 0.7008, 0.289, 0.4893], ["O", 0.161, 0.7129, 0.5833], ["O", 0.2527, 0.1757, 0.0966], ["O", 0.6854, 0.8252, 0.2334], ["Nb", 0.29, 0.2966, 0.9886], ["O", 0.4237, 0.594, 0.9128], ["O", 0.3073, 0.8176, 0.4603], ["Nb", 0.9788, 0.0123, 0.8655], ["O", 0.4037, 0.531, 0.141], ["O", 0.094, 0.3354, 0.8111], ["O", 0.1096, 0.3055, 0.0373], ["O", 0.499, 0.9235, 0.3202], ["Nb", 0.9406, 0.5766, 0.7228], ["O", 0.2067, 0.2102, 0.6532], ["O", 0.0985, 0.7851, 0.0623], ["O", 0.2437, 0.4258, 0.2876], ["O", 0.0933, 0.5444, 0.4328], ["O", 0.892, 0.0522, 0.7353], ["O", 0.9507, 0.6517, 0.5722], ["O", 0.2551, 0.7544, 0.87], ["O", 0.8994, 0.1496, 0.1244], ["O", 0.2849, 0.8908, 0.197], ["O", 0.9694, 0.7048, 0.8091], ["O", 0.3152, 0.5633, 0.4529], ["O", 0.2517, 0.4093, 0.6336], ["O", 0.4362, 0.1376, 0.6752]]}, "structure_after_r2scan": {"lattice_angstrom": [[11.505, -0.143, -0.164], [-0.143, 11.882, 0.077], [-0.164, 0.077, 12.072]], "sites_fractional": [["O", 0.853, 0.1342, 0.9143], ["Nb", 0.223, 0.5748, 0.5682], ["Nb", 0.4501, 0.8149, 0.4121], ["O", 0.6428, 0.0274, 0.7055], ["Nb", 0.5626, 0.9109, 0.1618], ["O", 0.5896, 0.6267, 0.7198], ["O", 0.9839, 0.7595, 0.4025], ["Nb", 0.8311, 0.8064, 0.297], ["O", 0.4252, 0.3048, 0.5323], ["O", 0.5008, 0.4716, 0.3396], ["Nb", 0.9379, 0.5863, 0.4133], ["O", 0.4849, 0.9231, 0.5408], ["O", 0.1353, 0.0297, 0.1774], ["O", 0.3209, 0.2449, 0.8408], ["O", 0.2317, 0.6511, 0.2139], ["Nb", 0.4858, 0.9922, 0.6733], ["O", 0.8727, 0.6553, 0.0503], ["O", 0.7923, 0.5271, 0.673], ["Nb", 0.8848, 0.8054, 0.5434], ["O", 0.8707, 0.6454, 0.2666], ["O", 0.7702, 0.7623, 0.6442], ["Nb", 0.305, 0.0149, 0.1039], ["O", 0.0879, 0.5926, 0.9782], ["O", 0.1296, 0.9597, 0.4158], ["O", 0.9287, 0.3181, 0.6312], ["O", 0.3334, 0.6105, 0.6924], ["O", 0.8614, 0.461, 0.4726], ["O", 0.449, 0.6987, 0.3089], ["O", 0.6788, 0.2595, 0.1035], ["O", 0.0793, 0.2533, 0.2523], ["Nb", 0.0602, 0.4335, 0.944], ["O", 0.6873, 0.0051, 0.0986], ["Y", 0.2846, 0.6309, 0.024], ["O", 0.432, 0.3279, 0.0366], ["O", 0.0785, 0.5089, 0.6695], ["O", 0.9329, 0.4284, 0.0513], ["O", 0.9679, 0.4679, 0.2785], ["Y", 0.1254, 0.8535, 0.2583], ["O", 0.6324, 0.4813, 0.5385], ["Nb", 0.5416, 0.3528, 0.4363], ["O", 0.9371, 0.4791, 0.8416], ["O", 0.2701, 0.9408, 0.651], ["O", 0.7267, 0.2775, 0.7174], ["O", 0.1091, 0.9482, 0.805], ["O", 0.6455, 0.1413, 0.9053], ["Y", 0.5478, 0.3831, 0.172], ["Nb", 0.7783, 0.377, 0.5921], ["O", 0.9168, 0.8832, 0.9347], ["O", 0.7165, 0.4818, 0.1629], ["Nb", 0.742, 0.1357, 0.783], ["Nb", 0.0998, 0.3786, 0.3425], ["O", 0.8123, 0.8937, 0.4303], ["Nb", 0.9875, 0.7364, 0.9755], ["O", 0.0923, 0.3226, 0.482], ["O", 0.0132, 0.8854, 0.6015], ["Nb", 0.169, 0.8815, 0.539], ["O", 0.4518, 0.4003, 0.7467], ["O", 0.2383, 0.4517, 0.9563], ["Nb", 0.3538, 0.2812, 0.6789], ["O", 0.4355, 0.9023, 0.7906], ["O", 0.4593, 0.0462, 0.1331], ["O", 0.4921, 0.8186, 0.0714], ["O", 0.5441, 0.2643, 0.3162], ["O", 0.9324, 0.8803, 0.2135], ["Nb", 0.6665, 0.6381, 0.576], ["Nb", 0.2672, 0.895, 0.8223], ["O", 0.0647, 0.0933, 0.9679], ["O", 0.294, 0.9784, 0.952], ["Nb", 0.4567, 0.557, 0.7758], ["O", 0.7787, 0.6721, 0.4527], ["Nb", 0.8642, 0.5233, 0.1506], ["Nb", 0.7452, 0.1414, 0.0452], ["O", 0.5491, 0.716, 0.5097], ["Nb", 0.3485, 0.5687, 0.2813], ["Nb", 0.0938, 0.3342, 0.6566], ["Nb", 0.0649, 0.1605, 0.1187], ["O", 0.6929, 0.2895, 0.4924], ["O", 0.1728, 0.7214, 0.5799], ["O", 0.2597, 0.1752, 0.0883], ["O", 0.6879, 0.8147, 0.2247], ["Nb", 0.291, 0.2966, 0.9794], ["O", 0.4345, 0.5938, 0.9169], ["O", 0.2922, 0.8243, 0.4294], ["Nb", 0.9764, 0.012, 0.8643], ["O", 0.4044, 0.5267, 0.1456], ["O", 0.0921, 0.3379, 0.8137], ["O", 0.1089, 0.3034, 0.0332], ["O", 0.5103, 0.9212, 0.3159], ["Nb", 0.9443, 0.5836, 0.7232], ["O", 0.1977, 0.2131, 0.6583], ["O", 0.0972, 0.7917, 0.0686], ["O", 0.2466, 0.4268, 0.3058], ["O", 0.0953, 0.5431, 0.4409], ["O", 0.8809, 0.0543, 0.7371], ["O", 0.9538, 0.6523, 0.5729], ["O", 0.2482, 0.7561, 0.8753], ["O", 0.9038, 0.1485, 0.1217], ["O", 0.2946, 0.887, 0.188], ["O", 0.9783, 0.7074, 0.8111], ["O", 0.324, 0.5771, 0.4577], ["O", 0.2517, 0.411, 0.6283], ["O", 0.4279, 0.137, 0.6739]]}, "run_times": ["r²SCAN and HSE06 on the channel's crystal in our DFT code (8 atoms): 52 s on 16 vCPUs (AMD EPYC).", "melt and quench of the insulator on the channel with PET-MAD, 10 runs (243 atoms): 661 to 1,520 s each on 16 vCPUs (AMD EPYC, Intel Xeon).", "r²SCAN relaxation of the stack in our DFT code, 10 runs (243 atoms): 390 to 899 s each on 16 vCPUs (AMD EPYC, Intel Xeon).", "melt, quench and vibrations of the glass with PET-MAD, on its energy's gradient, 6 runs (102 atoms): 5,546 to 5,752 s each on 4 vCPUs (AMD EPYC).", "r²SCAN relaxation of the glass in our DFT code, 6 runs (102 atoms): 183 to 516 s each on 16 vCPUs (AMD EPYC).", "levels of the glass in our DFT code, once with HSE06 and twice with dielectric-dependent PBE0, 6 runs (102 atoms): 300 to 372 s each on 16 vCPUs (AMD EPYC, Intel Xeon)."]}